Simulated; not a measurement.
{"formula": "Ca12Bi4N3Se", "space_group": "Im-3m", "property": "optical response and colour of a metal", "method": {"name": "r²SCAN+rVV10", "program": "dft", "known_error": "In our tests on 21 metals, its reflectance near 633 nm missed the measured one by 4 percentage points in the median, but by 19 to 28 in copper, TiN and AuAl₂, and in an earlier test by 38 in VN."}, "notes": ["The spectrum is that of independent particles, without local fields or spin–orbit coupling. The free electrons' damping isn't calculated, but taken as 0.1 eV. The transitions between bands are smeared by 0.1 eV, and their lifetimes, which would smooth peaks and dips, are left out.", "A reflectance is a flat surface's at normal incidence, and the colour is that of its mirror reflection in daylight. They and ε are means over polarisations. The film is free-standing and has that mean ε, and the sunlight is AM1.5G. The sphere is far smaller than the wavelength, and a value for a range is a mean over photon energy.", "The lowest plasmon is taken as the first energy at which ε₁ rises through zero with an ε₂ under 2, or under 5 if that zero is sharp. The strongest peak of energy loss can lie far higher."], "structure": {"cell": {"a": 10.016}, "sites": [["Ca", "12d", 0.25, 0, 0.5], ["Ca", "12e", 0.2728, 0, 0], ["Bi", "8c", 0.25, 0.25, 0.25], ["N", "6b", 0, 0.5, 0.5], ["Se", "2a", 0, 0, 0]], "relaxed_in": "r²SCAN+rVV10", "starting_structure": "a calculated one from the Alexandria database"}, "values": {"unscreened_plasma_energy_of_free_electrons_eV": 2.15, "lowest_plasmon_eV": 0.83, "interband_onset_eV": null, "width_of_clear_window_above_plasmon_eV": 0.0, "reflectance_percent": {"450 nm": 35, "550 nm": 33, "633 nm": 29, "650 nm": 28}, "permittivity_at_633_nm": {"ε1": 11, "ε2": 1.8}, "interband_ε2": {"0.5 eV": 11, "0.75 eV": 1.4, "1 eV": 1.7, "1.25 eV": 2.1, "1.5 eV": 0.84, "2 eV": 2.1, "3 eV": 9.9, "5 eV": 6.6}, "colour_CIELAB": {"L*": 64, "a*": -3, "b*": -4, "C*": 5}, "sunlight_absorbed_by_an_opaque_piece_percent": 71, "daylight_through_a_10_nm_film_percent": 52, "absorption_of_a_small_sphere_in_water_um2_per_um3": {"400 to 700 nm": 6.4, "700 to 1350 nm": 2.9}, "mean_interband_ε2_from_800_to_2500_nm": 2.3}, "ground_state": {"method": "r²SCAN+rVV10", "program": "dft", "energy_above_hull_meV_per_atom": 63, "magnetic_order": "none"}, "notes_on_the_results": {"notes": ["With the transitions between bands, the lowest plasmon lies at 0.83 eV, where the mean ε₁ rises through zero and ε₂, with the free electrons' part, is 2.0.", "Up to 8 eV, the mean ε₂ of the transitions between bands has local peaks of 2.1 at 1.2 eV, 18 at 4.3 eV, 3.9 at 6.5 eV and 3.8 at 7.6 eV. It is already over 1 at 0.3 eV, the lowest energy that is looked at, so no onset is given. But it falls under 1 higher up. Counting only energies below 5 eV, it stays there longest from 1.46 eV, and that stretch ends at 1.85 eV. It is over 1 at the plasmon, so no clear window, in which it would stay under 1, opens there.", "Between 0.5 and 5 eV, a small sphere of it in water absorbs with its most prominent peak at 0.75 eV, where its cross-section for each volume is 31 μm² per μm³ and ε is −2.9 + 2.4i. By 5 eV that cross-section has risen further, to 82. The sphere's plasmon needs ε₁ near −3.5 and a small ε₂.", "The remaining notes are on the crystal's structure and ground state.", "The ground state's Fermi level lies about 0.6 eV above a gap of about 1.0 eV, with 1 electron between them for every 20 atoms."]}, "run_times": {"this_property": ["r²SCAN+rVV10 single point with independent-particle optics (20 atoms, 5×5×5 k-mesh, 307 bands, k·p interpolation between the k-points): 4.7 min on 4 vCPUs (Intel Xeon)."]}}